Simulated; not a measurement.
{"series": "Fluorite oxides with 2 Sc on cation sites and 1 anion vacancy, in a cell of 32 formula units, as a (111) film at -3% strain", "what_changes": "the host", "about": "These values are gathered from the members' own records, and the series may have further members that aren't given here. A pair of members is compared in the methods that have both. The methods disagree on it if two put it in opposite orders, each by more than any stated margin, and it's otherwise too close to tell if one is within that margin. Signs are counted likewise. A percentage is null where the mean size is within the margin. Agreement between methods doesn't show that they're right.", "quantities": [{"quantity": "the tetragonal (P4₂/nmc) phase's energy over that of the polar phase in the film's named orientation, in meV per formula unit"}, {"quantity": "the best-oriented polar phase's energy over that of the polar phase in the film's named orientation, in meV per formula unit"}, {"quantity": "the polar phase's gap, in eV", "methods_and_checks": ["DFT, from structures that the learned potential PET-MAD proposed. Each semilocal functional has its own relaxations, and any other method is a single point on those of r²SCAN+rVV10. A film is a bulk cell, strained from its own composition's stress-free polar phase. The gap counts a defect's level. The nearest checks against measurements follow. The HSE06 gap, against a film of Hf0.5Zr0.5O2: 6% too high on 1 value (mark 10%). This met our marks."], "members": [{"member": "Hf0.5Zr0.5O2", "r²SCAN+rVV10": 3.86, "r²SCAN": 3.94, "PBEsol": 3.45, "LDA": 3.41, "HSE06": 4.99}, {"member": "HfO2", "r²SCAN+rVV10": 3.82, "r²SCAN": 3.92, "PBEsol": 3.43, "LDA": 3.37, "HSE06": 4.97}, {"member": "ZrO2", "r²SCAN+rVV10": 3.75, "r²SCAN": 3.82, "PBEsol": 3.35, "LDA": 3.32, "HSE06": 4.87}], "agreement": {"margin": 0.03, "all methods": {"on_each_member's_sign": {"agree": 3, "disagree": 0}, "on_each_pair's_order": {"agree": 2, "disagree": 0, "too_close_to_tell": 1}}, "r²SCAN against r²SCAN+rVV10": {"on_each_member's_sign": {"agree": 3, "disagree": 0}, "on_each_pair's_order": {"agree": 2, "disagree": 0, "too_close_to_tell": 1}, "mean_difference": 0.0833, "mean_absolute_difference_as_percent_of_the_mean_size": 2.2, "mean_absolute_difference_in_changes_between_members_as_percent_of_their_mean_size": 27.3}, "PBEsol against r²SCAN+rVV10": {"on_each_member's_sign": {"agree": 3, "disagree": 0}, "on_each_pair's_order": {"agree": 2, "disagree": 0, "too_close_to_tell": 1}, "mean_difference": -0.4, "mean_absolute_difference_as_percent_of_the_mean_size": 10.5, "mean_absolute_difference_in_changes_between_members_as_percent_of_their_mean_size": 18.2}, "LDA against r²SCAN+rVV10": {"on_each_member's_sign": {"agree": 3, "disagree": 0}, "on_each_pair's_order": {"agree": 3, "disagree": 0}, "mean_difference": -0.443, "mean_absolute_difference_as_percent_of_the_mean_size": 11.6, "mean_absolute_difference_in_changes_between_members_as_percent_of_their_mean_size": 18.2}, "HSE06 against r²SCAN+rVV10": {"on_each_member's_sign": {"agree": 3, "disagree": 0}, "on_each_pair's_order": {"agree": 2, "disagree": 0, "too_close_to_tell": 1}, "mean_difference": 1.13, "mean_absolute_difference_as_percent_of_the_mean_size": 29.7, "mean_absolute_difference_in_changes_between_members_as_percent_of_their_mean_size": 27.3}}}, {"quantity": "the barrier to uniform reversal by the tetragonal structure, in meV per formula unit"}, {"quantity": "the barrier to uniform reversal across the cation planes, in meV per formula unit"}, {"quantity": "the barrier on the lowest free path found, in meV per formula unit"}, {"quantity": "the polarisation that reverses by the tetragonal structure, in μC/cm²", "methods_and_checks": ["DFT, from structures that the learned potential PET-MAD proposed. Each semilocal functional has its own relaxations, and any other method is a single point on those of r²SCAN+rVV10. A film is a bulk cell, strained from its own composition's stress-free polar phase. The nearest checks against measurements follow, for r²SCAN+rVV10. The polarisation by the tetragonal route, against spontaneous ones inferred from Y-doped HfO2 films: 12% off on 3 values (mark 20%). This met our marks. That polarisation, against √3 times the remanent one of (111) HfO2 films with Ce, Y or Zr: 2.1 times as large on 5 values (mark 20%); the changes are 46% off; 2 of 2 go the right way. This missed our marks. A remanent value counts only the part of a film that is polar and switches."], "members": [{"member": "Hf0.5Zr0.5O2", "r²SCAN+rVV10": 54.1, "r²SCAN": 52.5, "PBEsol": 54.5, "LDA": 56.1}, {"member": "HfO2", "r²SCAN+rVV10": 54.6, "r²SCAN": 52.9, "PBEsol": 54.8, "LDA": 56.7}, {"member": "ZrO2", "r²SCAN+rVV10": 52.9, "r²SCAN": 51.1, "PBEsol": 53.2, "LDA": 53.6}], "agreement": {"margin": 0.3, "all methods": {"on_each_member's_sign": {"agree": 3, "disagree": 0}, "on_each_pair's_order": {"agree": 2, "disagree": 0, "too_close_to_tell": 1}}, "r²SCAN against r²SCAN+rVV10": {"on_each_member's_sign": {"agree": 3, "disagree": 0}, "on_each_pair's_order": {"agree": 3, "disagree": 0}, "mean_difference": -1.7, "mean_absolute_difference_as_percent_of_the_mean_size": 3.2, "mean_absolute_difference_in_changes_between_members_as_percent_of_their_mean_size": 11.8}, "PBEsol against r²SCAN+rVV10": {"on_each_member's_sign": {"agree": 3, "disagree": 0}, "on_each_pair's_order": {"agree": 2, "disagree": 0, "too_close_to_tell": 1}, "mean_difference": 0.3, "mean_absolute_difference_as_percent_of_the_mean_size": 0.6, "mean_absolute_difference_in_changes_between_members_as_percent_of_their_mean_size": 11.8}, "LDA against r²SCAN+rVV10": {"on_each_member's_sign": {"agree": 3, "disagree": 0}, "on_each_pair's_order": {"agree": 3, "disagree": 0}, "mean_absolute_difference_as_percent_of_the_mean_size": 3.0, "mean_absolute_difference_in_changes_between_members_as_percent_of_their_mean_size": 82.4}}}, {"quantity": "the polarisation that reverses across the cation planes, in μC/cm²", "methods_and_checks": ["DFT, from structures that the learned potential PET-MAD proposed. Each semilocal functional has its own relaxations, and any other method is a single point on those of r²SCAN+rVV10. A film is a bulk cell, strained from its own composition's stress-free polar phase. The nearest checks against measurements follow, for r²SCAN+rVV10. The polarisation by the tetragonal route, against spontaneous ones inferred from Y-doped HfO2 films: 12% off on 3 values (mark 20%). This met our marks. That polarisation, against √3 times the remanent one of (111) HfO2 films with Ce, Y or Zr: 2.1 times as large on 5 values (mark 20%); the changes are 46% off; 2 of 2 go the right way. This missed our marks. A remanent value counts only the part of a film that is polar and switches."], "members": [{"member": "Hf0.5Zr0.5O2", "note": "Its own record lists a doubt. In LDA, the reversed state of the route across the cation planes relaxed to a structure nearer to the tetragonal phase.", "r²SCAN+rVV10": 70.1, "r²SCAN": 71.4, "PBEsol": 70.6}, {"member": "HfO2", "r²SCAN+rVV10": 66.9, "r²SCAN": 68.6, "PBEsol": 67.3, "LDA": 67.5}, {"member": "ZrO2", "note": "No value, as the reversed state relaxed to a structure nearer to the tetragonal phase."}], "agreement": {"margin": 0.3, "all methods": {"on_each_member's_sign": {"agree": 2, "disagree": 0}, "on_each_pair's_order": {"agree": 1, "disagree": 0}}, "r²SCAN against r²SCAN+rVV10": {"on_each_member's_sign": {"agree": 2, "disagree": 0}, "on_each_pair's_order": {"agree": 1, "disagree": 0}, "mean_absolute_difference_as_percent_of_the_mean_size": 2.2, "mean_absolute_difference_in_changes_between_members_as_percent_of_their_mean_size": 12.5}, "PBEsol against r²SCAN+rVV10": {"on_each_member's_sign": {"agree": 2, "disagree": 0}, "on_each_pair's_order": {"agree": 1, "disagree": 0}, "mean_difference": 0.45, "mean_absolute_difference_as_percent_of_the_mean_size": 0.7, "mean_absolute_difference_in_changes_between_members_as_percent_of_their_mean_size": 3.1}}}]}